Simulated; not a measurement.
{"formula": "RhSi2O(PO4)3", "space_group": "P321", "property": "infrared spectrum", "method": {"name": "r²SCAN, from the harmonic vibrations at Γ and the Born charges", "program": "dft", "known_error": "In our tests of r²SCAN on 200 measured infrared and Raman lines of 41 crystals, half of the frequencies were within 1.6% and nine in ten within 7%, soft ones worst, but no intensity was compared with a measurement."}, "notes": ["By symmetry, the optical modes are 18A1, seen in Raman spectra alone; 19A2, seen in infrared spectra alone; and 37E, seen in both Raman and infrared spectra.", "Only a few kinds of bond are examined in naming a mode's motion, so it may also stretch others.", "The lines are at their harmonic, transverse frequencies. Stability away from Γ wasn't calculated. Intensities are areas, averaged over directions and for a mole of the formula as it's written. A relative one has the largest as 100, and is null where symmetry forbids the line. Brackets give the direction of the field that is absorbed. Only the main shares of the kinetic energy are given.", "The remaining notes are on the crystal's structure and ground state.", "In our tests on compounds of Rh, Ir, Pd, Pt or Au with oxygen or a halogen, the gap in r²SCAN was typically 30 to 50% narrower than HSE06's, which may itself be too wide."], "caution": "Some of these results are doubtful; see the notes after them.", "structure": {"cell": {"a": 8.124, "c": 8.752}, "sites": [["Rh", "2c", 0, 0, 0.2455], ["Si", "2d", "1/3", "2/3", 0.1343], ["Si", "2d", "1/3", "2/3", 0.4991], ["P", "3e", 0.2871, 0, 0], ["P", "3f", 0.7193, 0, 0.5], ["O", "2d", "1/3", "2/3", 0.3171], ["O", "6g", 0.0986, 0.8601, 0.3734], ["O", "6g", 0.1029, 0.2438, 0.8775], ["O", "6g", 0.1462, 0.4818, 0.0726], ["O", "6g", 0.153, 0.6755, 0.5693]], "relaxed_in": "r²SCAN", "starting_structure": "a calculated one from the Materials Project"}, "values": {"infrared_active_lines": 56, "strongest_line_cm-1": 1042, "its_intensity_km_per_mol": 4247, "total_intensity_km_per_mol": 17660, "highest_polar_longitudinal_frequency_cm-1": 1289, "lines": [{"frequency_cm-1": 67, "symmetry": "A2 (∥ c)", "relative_intensity": 0, "raman_active": false, "kinetic_energy": "O 86%"}, {"frequency_cm-1": 83, "symmetry": "E (⊥ c)", "relative_intensity": 0, "raman_active": true, "kinetic_energy": "O 69%, P 18%"}, {"frequency_cm-1": 98, "symmetry": "E (⊥ c)", "relative_intensity": 0, "raman_active": true, "kinetic_energy": "O 77%"}, {"frequency_cm-1": 113, "symmetry": "A2 (∥ c)", "relative_intensity": 0, "raman_active": false, "kinetic_energy": "O 99%"}, {"frequency_cm-1": 139, "symmetry": "E (⊥ c)", "relative_intensity": 0, "raman_active": true, "kinetic_energy": "O 71%, P 20%"}, {"frequency_cm-1": 146, "symmetry": "A1", "relative_intensity": null, "raman_active": true, "kinetic_energy": "O 48%, Rh 36%"}, {"frequency_cm-1": 161, "symmetry": "E (⊥ c)", "relative_intensity": 0, "raman_active": true, "kinetic_energy": "O 59%, Rh 33%"}, {"frequency_cm-1": 179, "symmetry": "E (⊥ c)", "relative_intensity": 0, "raman_active": true, "kinetic_energy": "O 76%"}, {"frequency_cm-1": 180, "symmetry": "A2 (∥ c)", "relative_intensity": 0, "raman_active": false, "kinetic_energy": "O 75%, P 25%"}, {"frequency_cm-1": 181, "symmetry": "E (⊥ c)", "relative_intensity": 0, "raman_active": true, "kinetic_energy": "O 75%"}, {"frequency_cm-1": 202, "symmetry": "A2 (∥ c)", "relative_intensity": 0, "raman_active": false, "kinetic_energy": "O 75%, Si 15%"}, {"frequency_cm-1": 205, "symmetry": "A1", "relative_intensity": null, "raman_active": true, "kinetic_energy": "O 59%, Si 30%"}, {"frequency_cm-1": 211, "symmetry": "E (⊥ c)", "relative_intensity": 0, "raman_active": true, "kinetic_energy": "O 42%, Rh 30%, P 16%"}, {"frequency_cm-1": 226, "symmetry": "A1", "relative_intensity": null, "raman_active": true, "kinetic_energy": "O 80%"}, {"frequency_cm-1": 226, "symmetry": "E (⊥ c)", "relative_intensity": 0, "raman_active": true, "kinetic_energy": "O 70%, P 24%"}, {"frequency_cm-1": 251, "symmetry": "A2 (∥ c)", "relative_intensity": 0, "raman_active": false, "kinetic_energy": "O 80%"}, {"frequency_cm-1": 252, "symmetry": "E (⊥ c)", "relative_intensity": 0, "raman_active": true, "kinetic_energy": "O 90%"}, {"frequency_cm-1": 262, "symmetry": "A1", "relative_intensity": null, "raman_active": true, "kinetic_energy": "O 69%, Rh 21%"}, {"frequency_cm-1": 263, "symmetry": "E (⊥ c)", "relative_intensity": 1, "raman_active": true, "kinetic_energy": "O 74%"}, {"frequency_cm-1": 275, "symmetry": "A2 (∥ c)", "relative_intensity": 2, "raman_active": false, "kinetic_energy": "O 49%, Rh 41%"}, {"frequency_cm-1": 285, "symmetry": "E (⊥ c)", "relative_intensity": 0, "raman_active": true, "kinetic_energy": "O 92%"}, {"frequency_cm-1": 304, "symmetry": "A1", "relative_intensity": null, "raman_active": true, "kinetic_energy": "O 69%, Rh 17%"}, {"frequency_cm-1": 306, "symmetry": "A2 (∥ c)", "relative_intensity": 2, "raman_active": false, "kinetic_energy": "O 62%, P 22%"}, {"frequency_cm-1": 316, "symmetry": "E (⊥ c)", "relative_intensity": 0, "raman_active": true, "kinetic_energy": "O 70%, P 23%"}, {"frequency_cm-1": 331, "symmetry": "E (⊥ c)", "relative_intensity": 0, "raman_active": true, "kinetic_energy": "O 80%"}, {"frequency_cm-1": 338, "symmetry": "A2 (∥ c)", "relative_intensity": 0, "raman_active": false, "kinetic_energy": "O 73%, P 22%"}, {"frequency_cm-1": 342, "symmetry": "E (⊥ c)", "relative_intensity": 3, "raman_active": true, "kinetic_energy": "O 85%"}, {"frequency_cm-1": 349, "symmetry": "A1", "relative_intensity": null, "raman_active": true, "kinetic_energy": "O 90%"}, {"frequency_cm-1": 364, "symmetry": "E (⊥ c)", "relative_intensity": 0, "raman_active": true, "kinetic_energy": "O 74%, Rh 18%"}, {"frequency_cm-1": 381, "symmetry": "E (⊥ c)", "relative_intensity": 0, "raman_active": true, "kinetic_energy": "O 92%"}, {"frequency_cm-1": 398, "symmetry": "A1", "relative_intensity": null, "raman_active": true, "kinetic_energy": "O 95%"}, {"frequency_cm-1": 410, "symmetry": "A2 (∥ c)", "relative_intensity": 8, "raman_active": false, "kinetic_energy": "O 55%, Si 28%"}, {"frequency_cm-1": 415, "symmetry": "E (⊥ c)", "relative_intensity": 8, "raman_active": true, "kinetic_energy": "O 79%, Si 18%"}, {"frequency_cm-1": 434, "symmetry": "E (⊥ c)", "relative_intensity": 0, "raman_active": true, "kinetic_energy": "O 63%, Si 25%"}, {"frequency_cm-1": 449, "symmetry": "E (⊥ c)", "relative_intensity": 4, "raman_active": true, "kinetic_energy": "O 58%, Si 26%"}, {"frequency_cm-1": 457, "symmetry": "E (⊥ c)", "relative_intensity": 6, "raman_active": true, "kinetic_energy": "O 68%, Si 15%"}, {"frequency_cm-1": 466, "symmetry": "A1", "relative_intensity": null, "raman_active": true, "kinetic_energy": "O 73%"}, {"frequency_cm-1": 473, "symmetry": "E (⊥ c)", "relative_intensity": 25, "raman_active": true, "kinetic_energy": "O 71%, Si 16%"}, {"frequency_cm-1": 507, "symmetry": "A1", "relative_intensity": null, "raman_active": true, "kinetic_energy": "O 90%"}, {"frequency_cm-1": 508, "symmetry": "E (⊥ c)", "relative_intensity": 2, "raman_active": true, "kinetic_energy": "O 94%"}, {"frequency_cm-1": 526, "symmetry": "A1", "relative_intensity": null, "raman_active": true, "kinetic_energy": "O 87%"}, {"frequency_cm-1": 540, "symmetry": "E (⊥ c)", "relative_intensity": 8, "raman_active": true, "kinetic_energy": "O 86%"}, {"frequency_cm-1": 555, "symmetry": "A2 (∥ c)", "relative_intensity": 6, "raman_active": false, "kinetic_energy": "O 46%, P 40%"}, {"frequency_cm-1": 563, "symmetry": "A1", "relative_intensity": null, "raman_active": true, "kinetic_energy": "O 57%, P 34%"}, {"frequency_cm-1": 593, "symmetry": "E (⊥ c)", "relative_intensity": 3, "raman_active": true, "kinetic_energy": "O 72%, P 21%"}, {"frequency_cm-1": 595, "symmetry": "A2 (∥ c)", "relative_intensity": 0, "raman_active": false, "kinetic_energy": "O 68%, P 20%"}, {"frequency_cm-1": 625, "symmetry": "A1", "relative_intensity": null, "raman_active": true, "kinetic_energy": "O 51%, P 31%"}, {"frequency_cm-1": 629, "symmetry": "A2 (∥ c)", "relative_intensity": 0, "raman_active": false, "kinetic_energy": "O 65%, P 31%"}, {"frequency_cm-1": 643, "symmetry": "E (⊥ c)", "relative_intensity": 4, "raman_active": true, "kinetic_energy": "O 74%, P 18%"}, {"frequency_cm-1": 684, "symmetry": "A2 (∥ c)", "relative_intensity": 1, "raman_active": false, "kinetic_energy": "P 44%, O 38%, Si 17%"}, {"frequency_cm-1": 694, "symmetry": "E (⊥ c)", "relative_intensity": 0, "raman_active": true, "kinetic_energy": "Si 42%, O 31%, P 27%"}, {"frequency_cm-1": 743, "symmetry": "E (⊥ c)", "relative_intensity": 0, "raman_active": true, "kinetic_energy": "O 44%, Si 35%, P 21%"}, {"frequency_cm-1": 774, "symmetry": "A1", "relative_intensity": null, "raman_active": true, "kinetic_energy": "Si 70%, O 25%"}, {"frequency_cm-1": 775, "symmetry": "E (⊥ c)", "relative_intensity": 0, "raman_active": true, "kinetic_energy": "P 50%, Si 41%"}, {"frequency_cm-1": 819, "symmetry": "E (⊥ c)", "relative_intensity": 0, "raman_active": true, "kinetic_energy": "P 43%, Si 34%, O 23%"}, {"frequency_cm-1": 822, "symmetry": "A2 (∥ c)", "relative_intensity": 3, "raman_active": false, "kinetic_energy": "Si 58%, O 26%, P 16%"}, {"frequency_cm-1": 1002, "symmetry": "E (⊥ c)", "relative_intensity": 39, "raman_active": true, "kinetic_energy": "O 79%", "motion": "stretches Si–O and P–O"}, {"frequency_cm-1": 1042, "symmetry": "E (⊥ c)", "relative_intensity": 100, "raman_active": true, "kinetic_energy": "O 69%, P 30%", "motion": "stretches P–O"}, {"frequency_cm-1": 1053, "symmetry": "A1", "relative_intensity": null, "raman_active": true, "kinetic_energy": "O 81%, P 18%", "motion": "stretches P–O"}, {"frequency_cm-1": 1072, "symmetry": "E (⊥ c)", "relative_intensity": 0, "raman_active": true, "kinetic_energy": "O 71%, P 26%", "motion": "stretches P–O"}, {"frequency_cm-1": 1082, "symmetry": "E (⊥ c)", "relative_intensity": 45, "raman_active": true, "kinetic_energy": "O 81%", "motion": "stretches Si–O and P–O"}, {"frequency_cm-1": 1095, "symmetry": "A1", "relative_intensity": null, "raman_active": true, "kinetic_energy": "O 87%", "motion": "stretches P–O"}, {"frequency_cm-1": 1100, "symmetry": "A2 (∥ c)", "relative_intensity": 6, "raman_active": false, "kinetic_energy": "O 79%", "motion": "stretches Si–O and P–O"}, {"frequency_cm-1": 1112, "symmetry": "E (⊥ c)", "relative_intensity": 4, "raman_active": true, "kinetic_energy": "O 82%", "motion": "stretches Si–O and P–O"}, {"frequency_cm-1": 1128, "symmetry": "A2 (∥ c)", "relative_intensity": 89, "raman_active": false, "kinetic_energy": "O 59%, P 41%", "motion": "stretches P–O"}, {"frequency_cm-1": 1140, "symmetry": "E (⊥ c)", "relative_intensity": 8, "raman_active": true, "kinetic_energy": "O 58%, P 41%", "motion": "stretches P–O"}, {"frequency_cm-1": 1143, "symmetry": "A1", "relative_intensity": null, "raman_active": true, "kinetic_energy": "O 80%", "motion": "stretches P–O and Si–O"}, {"frequency_cm-1": 1185, "symmetry": "A2 (∥ c)", "relative_intensity": 11, "raman_active": false, "kinetic_energy": "O 79%", "motion": "stretches Si–O and P–O"}, {"frequency_cm-1": 1188, "symmetry": "E (⊥ c)", "relative_intensity": 0, "raman_active": true, "kinetic_energy": "O 59%, P 41%", "motion": "stretches P–O"}, {"frequency_cm-1": 1201, "symmetry": "E (⊥ c)", "relative_intensity": 22, "raman_active": true, "kinetic_energy": "O 85%", "motion": "stretches Si–O and P–O"}, {"frequency_cm-1": 1220, "symmetry": "A1", "relative_intensity": null, "raman_active": true, "kinetic_energy": "O 77%", "motion": "stretches Si–O"}, {"frequency_cm-1": 1249, "symmetry": "A2 (∥ c)", "relative_intensity": 0, "raman_active": false, "kinetic_energy": "O 74%, P 23%", "motion": "stretches P–O and Si–O"}, {"frequency_cm-1": 1265, "symmetry": "A1", "relative_intensity": null, "raman_active": true, "kinetic_energy": "O 83%", "motion": "stretches Si–O and P–O"}, {"frequency_cm-1": 1275, "symmetry": "A2 (∥ c)", "relative_intensity": 0, "raman_active": false, "kinetic_energy": "O 67%, P 30%", "motion": "stretches P–O"}]}, "ground_state": {"method": "r²SCAN", "program": "dft", "energy_above_hull_meV_per_atom": 6, "magnetic_order": "none"}, "notes_on_the_results": {"notes": ["The second strongest line, at 1128 cm⁻¹, is 89% as strong as the strongest, so a small error could make them change places.", "The Born charges, as means over directions and each element's atoms, are 2.65 for Rh, 3.80 for Si, 3.95 for P and −1.70 for O. A line's dipole needn't follow from the mean Born charges, since their principal values run from 2.31 to 3.33 for Rh, from 3.03 to 4.64 for P and from −3.84 to −0.70 for O."]}, "run_times": {"this_property": ["r²SCAN DFPT Γ-point phonons, permittivity and Born charges with their ground state (38 atoms, 36 k-points, further k-points of its own for the field's response): 5.1 min on 16 vCPUs (Intel Xeon)."]}}